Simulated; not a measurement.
{"formula": "BaPd", "space_group": "P6_3/mmc", "property": "optical response and colour of a metal", "method": {"name": "r²SCAN", "program": "dft", "known_error": "In our tests on 21 metals, its reflectance near 633 nm missed the measured one by 4 percentage points in the median, but by 19 to 28 in copper, TiN and AuAl₂, and in an earlier test by 38 in VN."}, "notes": ["The spectrum is that of independent particles, without local fields or spin–orbit coupling. The free electrons' damping isn't calculated, but taken as 0.1 eV. The transitions between bands are smeared by 0.1 eV, and their lifetimes, which would smooth peaks and dips, are left out.", "A reflectance is a flat surface's at normal incidence, and the colour is that of its mirror reflection in daylight. They and ε are means over polarisations. The film is free-standing and has that mean ε, and the sunlight is AM1.5G. The sphere is far smaller than the wavelength, and a value for a range is a mean over photon energy.", "The lowest plasmon is taken as the first energy at which ε₁ rises through zero with an ε₂ under 2, or under 5 if that zero is sharp. The strongest peak of energy loss can lie far higher. Over 8 eV ε₁ often grazes zero, so the plasmon can be many eV wide, and another zero could have counted. Its energy hasn't been tested against measurement."], "structure": {"cell": {"a": 5.1, "c": 5.528}, "sites": [["Ba", "2c", "1/3", "2/3", 0.25], ["Pd", "2a", 0, 0, 0]], "relaxed_in": "r²SCAN", "starting_structure": "a calculated one from the Materials Project"}, "values": {"unscreened_plasma_energy_of_free_electrons_eV": 2.03, "least_unscreened_plasma_energy_over_polarisations_eV": 1.95, "polarisation_of_plasmon_and_onset": "none, as they are those of the mean ε", "lowest_plasmon_eV": 8.23, "interband_onset_eV": null, "reflectance_percent": {"450 nm": 35, "550 nm": 40, "633 nm": 43, "650 nm": 43}, "permittivity_at_633_nm": {"ε1": 1.3, "ε2": 10}, "interband_ε2": {"0.5 eV": 40, "0.75 eV": 24, "1 eV": 18, "1.25 eV": 11, "1.5 eV": 9.3, "2 eV": 9.7, "3 eV": 8.3, "5 eV": 3.4}, "colour_CIELAB": {"L*": 69, "a*": 2, "b*": 6, "C*": 7}, "sunlight_absorbed_by_an_opaque_piece_percent": 56, "daylight_through_a_10_nm_film_percent": 45, "width_of_hyperbolic_range_eV": 0.0, "absorption_of_a_small_sphere_in_water_um2_per_um3": {"400 to 700 nm": 20, "700 to 1350 nm": 7.9}, "mean_interband_ε2_from_800_to_2500_nm": 19}, "ground_state": {"method": "r²SCAN", "program": "dft", "energy_above_hull_meV_per_atom": 0, "magnetic_order": "none"}, "notes_on_the_results": {"notes": ["The free electrons' plasma energy is 2.03 eV (2.1 across c and 2.0 along c). The mean ε₁ first rises through zero at 1.30 eV, but with an ε₂ of 10 that is too damped to count as a plasmon. The lowest zero that is sharp, or has little loss, is the plasmon at 8.23 eV. By axis, the lowest plasmons are: none under 8 eV (a zero at 0.81 eV is too damped) across c and 7.24 eV (a zero at 0.16 eV is too damped) along c.", "Up to 8 eV, the mean ε₂ of the transitions between bands has local peaks of 14 at 1.8 eV, 12 at 3.9 eV and 4.7 at 5.7 eV. It is already over 1 at 0.3 eV, the lowest energy that is looked at, so no onset is given. A clear window, in which it stays under 1 just above the plasmon, is looked for only where the plasmon lies under 5 eV.", "At 633 nm, by axis, ε is 5.1 + 9.2i across c and −6.4 + 12i along c. Depending on the polarisation, it reflects 35% across c and 59% along c, a contrast of 24 points.", "Between 0.5 and 5 eV, a small sphere of it in water absorbs with its most prominent peak at 4.97 eV, where its cross-section for each volume is 134 μm² per μm³ and ε is −2.2 + 3.1i. The sphere's plasmon needs ε₁ near −3.5 and a small ε₂.", "From 1.75 eV to 2.79 eV, ε₁ is negative for one polarisation and positive for another, and that is the widest of several such stretches. But to count as hyperbolic it has to be larger in size than ε₂ in both, and no such range is 0.05 eV wide. Within that stretch it comes nearest at 2.04 eV, where ε is 5.6 + 9.1i across c and −5.7 + 10i along c."]}, "run_times": {"this_property": ["r²SCAN single point with independent-particle optics (4 atoms, 648 k-points, 84 bands, k·p interpolation between the k-points): 41 s on 4 vCPUs (AMD EPYC)."]}}